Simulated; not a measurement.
{"formula": "RuNbO4", "space_group": "I4_1md", "property": "electric field gradients and quadrupole couplings", "method": {"name": "r²SCAN", "program": "dft", "known_error": "In our tests on 74 crystals, none a known magnet or with a U, 83 quadrupole couplings lay typically 10% from the measured ones, but small ones can be far off, and in four salts with nearly degenerate d orbitals Fe's Mössbauer splittings were mostly 1.6 to 3 times too large."}, "notes": ["The gradients are for atoms at rest. Vzz is the tensor's principal value of largest size. A coupling is the size of eQVzz/h, for the isotope's tabulated quadrupole moment Q (Stone, IAEA, INDC(NDS)-0833, 2021). A site's number counts its element's sites in the structure's order.", "The gradients are those of the magnetic state, whose order, uneven filling of the orbitals or slight distortion can give a site a gradient or an asymmetry that the structure's symmetry forbids. Where it makes a site's atoms differ, the largest is given. An NQR line leaves out the hyperfine field of that order, which would split it.", "The remaining notes are on the crystal's structure and ground state.", "Without a U, r²SCAN can turn an insulating oxide or halide with moments into a metal.", "r²SCAN can give a metal moments that are too large, or that the real one lacks, and can choose the wrong order."], "caution": "Some of these results are doubtful; see the notes after them.", "values": {"sites": {"Ru": {"Vzz_1e21_V_per_m2": 7.54, "asymmetry": 0.06, "isotope": "101Ru", "quadrupole_coupling_size_MHz": 83.9, "highest_NQR_line_MHz": 25.1}, "Nb": {"Vzz_1e21_V_per_m2": -7.57, "asymmetry": 0.3, "Vzz_axis": "at right angles to c", "isotope": "93Nb", "quadrupole_coupling_size_MHz": 58.6, "highest_NQR_line_MHz": 9.69}, "O1": {"Vzz_1e21_V_per_m2": 5.47, "asymmetry": 0.61, "isotope": "17O", "quadrupole_coupling_size_MHz": 3.39, "highest_NQR_line_MHz": 0.955}, "O2": {"Vzz_1e21_V_per_m2": 6.47, "asymmetry": 0.5, "isotope": "17O", "quadrupole_coupling_size_MHz": 4.0, "highest_NQR_line_MHz": 1.15}}}, "structure": {"cell": {"a": 6.793, "c": 5.811}, "sites": [["Ru", "4a", 0, 0, 0], ["Nb", "4a", 0, 0, 0.4724], ["O", "8b", 0, 0.2008, 0.7389], ["O", "8b", 0, 0.2126, 0.2523]], "relaxed_in": "r²SCAN", "starting_structure": "a calculated one from the Alexandria database"}, "ground_state": {"method": "r²SCAN", "program": "dft", "energy_above_hull_meV_per_atom": 18, "magnetic_order": "ferromagnetic"}, "notes_on_the_results": {"notes": ["By Löwdin's projections, Nb's d orbitals hold 3.09 electrons, and dxy + dx²−y² − (dxz + dyz)/2 − dz² is −0.11, with z along the axis of Vzz. These counts move charge from anions to cations, so they compare only between sites with like neighbours, and to about 0.03 electron. A positive imbalance makes Vzz more positive, but uneven p orbitals, which aren't counted, often outweigh it.", "At Ru, O1 and O2, a coarser mesh of k-points may change the gradient by up to a quarter, or by 0.04 × 10²¹ V/m² where it is small.", "The remaining notes are on the crystal's structure and ground state.", "The ground state leaves out spin–orbit coupling, which is strong on Ru, and can change or remove the moments, and with them the order and any gap."]}, "run_times": {"this_property": ["r²SCAN single point with electric field gradients, 2 runs (12 atoms, spin-polarised): 32 s (9×9×9 k-mesh) and 44 s (1,372 k-points) on 16 vCPUs (AMD EPYC).", "r²SCAN single point (12 atoms, 768 k-points, spin-polarised): 33 s on 16 vCPUs (AMD EPYC).", "Together these used 29 vCPU-minutes."]}}